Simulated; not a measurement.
{"title": "On fluorinated α-Al₂O₃(0001), with 10.2 F per nm², one Al atom takes 3 NH₂ in exchange for the surface's halide", "sort": "ligand exchange", "process": "A model of a step in thermal atomic layer etching. Materials and reagents are varied systematically, so this pair needn't be a known or workable etch.", "surface": "fluorinated α-Al₂O₃(0001), with 10.2 F per nm². The reacting atom is one of the top Al atoms, chosen for its bonds to F. As prepared it has 2 O and 2 F as neighbours, of which 1 F is terminal. But the starting surface here is a rebuilt form that a search found, 0.97 eV below the prepared one in r²SCAN+rVV10, in which the Al atom has moved 5.5 Å and has 3 F and 3 O as neighbours.", "notation": "Each energy is that of its equation's right side less the left, so it's negative where energy is released. What isn't in square brackets is a gas.", "series": [{"series": "On fluorides and fluorinated surfaces, a metal atom takes 3 NH₂ in exchange for the surface's halide", "what_changes": "the surface", "here": "fluorinated α-Al₂O₃(0001), with 10.2 F per nm²"}, {"series": "On fluorinated α-Al₂O₃(0001), with 10.2 F per nm², one Al atom takes 3 of an anionic ligand in exchange for the surface's halide", "what_changes": "the ligand", "here": "NH₂"}, {"series": "On fluorinated α-Al₂O₃(0001), with 10.2 F per nm², one Al atom takes one NH₂ after another", "what_changes": "their number", "here": 3}, {"series": "On fluorides and fluorinated surfaces, a metal atom takes as many NH₂ as its valence", "what_changes": "the surface", "here": "fluorinated α-Al₂O₃(0001), with 10.2 F per nm²"}], "method": {"slab": "The slab was cut from the bulk crystal, with 4 Al–O₃–Al layers, of which the lowest is held. Some of the top layer's O were each exchanged for two F, at places that were sought with the learned potential PET-MAD and ranked in r²SCAN+rVV10. Its back has the same ending, which is held too. For this record DFT relaxed all but the 42 held atoms of the slab's 154 (Al₅₆O₇₀F₂₈), in a periodic cell of 12.58 by 12.58 Å at 120° (1.37 nm²) that is 30 Å high.", "dft": "Plane-wave PAW DFT in our DFT code, with a cutoff of 570 eV (around which the plane waves fade out), the Γ point alone, Gaussian smearing of 0.02 eV and a dipole correction. Each gas is one molecule in a box, at the same cutoff. Structures were converged on r²SCAN+rVV10's own forces, to 0.03 eV/Å unless a doubt says otherwise, by our optimiser, in which a learned potential only chooses the next point. Each energy is then a single point with a search for lower electronic states, magnetic ones included. The values in HSE06-D3(BJ), rev-vdW-DF2, RPBE and ωB97M-V are such single points on r²SCAN+rVV10's structures, and not those methods' own minima or saddles. RPBE has no dispersion term, so can put a state that dispersion binds, as it does a large adsorbed molecule, far too high.", "search": "Each changed surface was searched with the potential PET-MAD-S 1.6, learned from r²SCAN without spin, with D3(BJ) added, in 432 to 672 relaxations from random starts, short hot dynamics, ligands placed anew and hops of anions. Only forms in which every ligand is whole and bonded to the reacting atom, and no other metal atom has moved by over 1.6 Å, were counted. Those counts include a deeper search, from new starts and with more moves of anions, for the starting surface, the surface with 2 NH₂ on its Al atom and 2 F fewer, the surface with 3 NH₂ on its Al atom and 3 F fewer and the surface without its Al atom and 3 F. The prepared surface stays the start unless DFT puts another form over 0.1 eV lower. A further search began from a form of the state before that DFT had relaxed. The vacancy was also searched without the limit on moves, which found nothing over 0.1 eV below the given form. More starts were then made from these states' forms and their relatives' (with other ligands, or more or fewer, on this slab or a like one), and most were first relaxed and ranked with a second learned potential. Such a start led DFT to the given form of [the starting surface] and [the surface without its Al atom and 3 F]. This record's counts and times leave out that ranking, and the starts that weren't kept. Molecules' shapes and spins were searched with the learned potential OrbMol-v2. DFT relaxed the lowest one or few of each, and its own lowest is given. A lower form may exist."}, "known_errors": ["This sort missed our check against the temperatures at which chlorosilanes and TiCl₄ begin to etch fluoride powders, which tests only an order. Over 17 cases, the energy of an atom's whole removal from one flat face in r²SCAN+rVV10 put 28 of 38 like pairs (74%) in the measured order, where the mark was 75% and chance gives 50%. Those cases rest on seven slabs, and no other ligand or sort of surface was tested.", "A search with twice the effort and another seed led DFT to a form of one of the changed surfaces over 0.1 eV lower in 11 of 46 repeated cases (by up to 1.33 eV). Those repeats were made without any deeper search. On halides, slabs with 1.5 to 2.1 times the atoms changed 12 cases' energies by 0.076 eV on average (2.1% of their mean size), and by at most 0.22. VASP, on the same structures and where it found the same total moments, changed 26 cases' energies by 0.035 eV on average (1.3% of their mean size), and by at most 0.18. A finer k-mesh changed 24 cases' energies by 0.007 eV on average (0.2% of their mean size), and by at most 0.08.", "With two or more ligands on the atom, one search alone can miss a far lower form. ", "Molecules and crystals passed our check of the changes between like cases, against measured or tabulated enthalpies, which include the vibrations that these energies lack. r²SCAN+rVV10's mean errors, with their shares of the enthalpies' mean size, were 0.17 eV (5%) for 19 sublimations of halides, 0.10 eV (9%) for 13 gaseous dimers and adducts, 0.31 eV (33%) for 9 gas reactions that each exchange two to four F for Cl (half of it from InF₃ alone) and 0.33 eV (35%) for 4 reactions that form gaseous acetylacetonates. In the first two groups its values mostly lie above the enthalpies. On r²SCAN+rVV10's structures the four shares were 4, 8, 50 and 52% in HSE06-D3(BJ); 11, 10, 39 and 46% in rev-vdW-DF2; 43, 42, 41 and 53% in RPBE; 4, 5, 35 and 24% in ωB97M-V.", "Energies are electronic ones, extrapolated to no smearing, with no zero-point, thermal or entropy terms and no spin–orbit coupling. They hold for this slab and coverage, and the slab's size wasn't varied for this case.", "These are differences between minima. No barrier was calculated, nor any decomposition of the ligands, and each gas is the one written molecule, though some would condense or form larger ones."], "values": [{"quantity": "energy to take up the last ligand from its acid", "definition": "[the surface with 2 NH₂ on its Al atom and 2 F fewer] + NH₃ → [the surface with 3 NH₂ on its Al atom and 3 F fewer] + HF", "eV": {"r²SCAN+rVV10": 0.92, "HSE06-D3(BJ)": 0.77, "rev-vdW-DF2": 0.84, "RPBE": 0.95, "ωB97M-V": 0.85}, "agreement": "The 4 methods with dispersion agree on the sign, and span 0.15 eV, or 16% of r²SCAN+rVV10's value. RPBE, without dispersion, has the same sign as r²SCAN+rVV10."}, {"quantity": "energy for the atom to leave with its ligands", "definition": "[the surface with 3 NH₂ on its Al atom and 3 F fewer] → [the surface without its Al atom and 3 F] + Al(NH₂)₃", "eV": {"r²SCAN+rVV10": 6.14, "HSE06-D3(BJ)": 6.23, "rev-vdW-DF2": 5.67, "RPBE": 4.39, "ωB97M-V": 6.04}, "agreement": "The 4 methods with dispersion agree on the sign, and span 0.56 eV, or 9% of r²SCAN+rVV10's value. RPBE, without dispersion, has the same sign as r²SCAN+rVV10."}, {"quantity": "energy for the atom to leave as its plain halide", "definition": "[the starting surface] → [the surface without its Al atom and 3 F] + AlF₃", "eV": {"r²SCAN+rVV10": 4.46, "HSE06-D3(BJ)": 4.29, "rev-vdW-DF2": 3.89, "RPBE": 2.86, "ωB97M-V": 4.3}, "agreement": "The 4 methods with dispersion agree on the sign, and span 0.57 eV, or 13% of r²SCAN+rVV10's value. RPBE, without dispersion, has the same sign as r²SCAN+rVV10."}, {"quantity": "energy of the whole removal from this site", "definition": "[the starting surface] + 3 NH₃ → [the surface without its Al atom and 3 F] + Al(NH₂)₃ + 3 HF", "eV": {"r²SCAN+rVV10": 7.51, "HSE06-D3(BJ)": 7.15, "rev-vdW-DF2": 6.84, "RPBE": 5.87, "ωB97M-V": 7.23}, "agreement": "The 4 methods with dispersion agree on the sign, and span 0.67 eV, or 9% of r²SCAN+rVV10's value. RPBE, without dispersion, has the same sign as r²SCAN+rVV10."}], "states": {"about": "All of these are r²SCAN+rVV10's, unless a key names another method. An atom's number is its place in the cell, and a bonded neighbour is any atom within about 1.3 times the sum of the covalent radii. A slab's gap and edges are those of the whole thin slab at its k-points, surface states and underside included, so they aren't the material's own. Where a molecule has no bound empty level, its LUMO is a state of its box. The dipole is the whole cell's, and is positive where its positive end is on top. Numbers differ from state to state. Positions are those of the reacting atom, its ligands and their bonded neighbours, or of the atoms around a vacancy, with the vacuum along +z.", "each": [{"state": "the starting surface", "formula": "Al₅₆O₇₀F₂₈", "other_starts_relaxed_by_dft_lie_higher_by_eV": [0.2, 0.27, 0.4, 0.97], "bonded_neighbours_Å": {"Al144": "F136 1.73, F149 1.85, F150 1.91, O127 1.89, O125 1.92, O121 1.93"}, "bonds_that_tie_it_to_the_surface_Å": {"Al144": [1.73, 1.85, 1.89, 1.91, 1.92, 1.93]}, "bader_charges_e": {"Al144": 2.62}, "gap_eV": {"r²SCAN+rVV10": 5.84, "HSE06-D3(BJ)": 6.89}, "band_edges_from_the_vacuum_eV": {"r²SCAN+rVV10": {"highest_filled": -8.89, "lowest_empty": -3.05}, "HSE06-D3(BJ)": {"highest_filled": -9.8, "lowest_empty": -2.9}}, "dipole_e_Å": 0.89, "positions_Å": "O121 10.51 3.51 14.92; O125 9.64 1.13 14.73; O127 12.09 1.51 14.76; F136 9.49 2.67 16.96; Al144 10.77 1.96 16.04; F149 10.54 0.27 16.77; F150 12.40 2.51 16.88"}, {"state": "the surface with 2 NH₂ on its Al atom and 2 F fewer", "formula": "Al₅₆N₂H₄O₇₀F₂₆", "other_starts_relaxed_by_dft_lie_higher_by_eV": [0.25, 0.37, 2.67], "bonded_neighbours_Å": {"Al144": "F151 1.76, O127 1.91, O125 1.96, O121 1.99, N153 1.99, N156 2.03"}, "bonds_that_tie_it_to_the_surface_Å": {"Al144": [1.76, 1.91, 1.96, 1.99]}, "ligands'_bonds_to_metal_atoms_Å": ["NH₂: N153–Al143 1.90, N153–Al144 1.99", "NH₂: N156–Al144 2.03, N156–Al145 1.89"], "rise_from_its_starting_place_Å": 0.08, "bader_charges_e": {"Al144": 2.58, "N153": -1.61, "N156": -1.61, "sum over the ligands": -1.59}, "gap_eV": {"r²SCAN+rVV10": 5.94, "HSE06-D3(BJ)": 6.9}, "dipole_e_Å": 1.66}, {"state": "the surface with 3 NH₂ on its Al atom and 3 F fewer", "formula": "Al₅₆N₃H₆O₇₀F₂₅", "other_starts_relaxed_by_dft_lie_higher_by_eV": [1.75, 2.85], "bonded_neighbours_Å": {"Al144": "N155 1.89, N152 2.02, N158 2.04, O127 1.94, O125 1.97, O121 2.04"}, "bonds_that_tie_it_to_the_surface_Å": {"Al144": [1.94, 1.97, 2.04]}, "ligands'_bonds_to_metal_atoms_Å": ["NH₂: N152–Al143 1.90, N152–Al144 2.02", "NH₂: N155–Al141 1.97, N155–Al144 1.89", "NH₂: N158–Al144 2.04, N158–Al145 1.89"], "rise_from_its_starting_place_Å": 0.14, "bader_charges_e": {"Al144": 2.56, "N152": -1.61, "N155": -1.59, "N158": -1.61, "sum over the ligands": -2.42}, "gap_eV": {"r²SCAN+rVV10": 5.82, "HSE06-D3(BJ)": 6.74}, "band_edges_from_the_vacuum_eV": {"r²SCAN+rVV10": {"highest_filled": -7.51, "lowest_empty": -1.69}, "HSE06-D3(BJ)": {"highest_filled": -8.38, "lowest_empty": -1.64}}, "dipole_e_Å": 2.0, "positions_Å": "O121 10.53 3.50 14.94; O125 9.63 1.12 14.78; O127 12.10 1.50 14.79; Al141 8.90 3.98 15.77; Al143 9.90 -0.59 15.31; Al144 10.80 1.90 16.17; Al145 13.46 2.44 15.45; N152 10.63 0.04 16.95; H153 10.09 0.09 17.81; H154 11.45 -0.52 17.16; N155 9.32 2.61 17.12; H156 9.44 3.12 17.99; H157 8.55 1.97 17.26; N158 12.50 2.57 17.07; H159 12.79 1.95 17.82; H160 12.47 3.50 17.49"}, {"state": "NH₃", "formula": "NH₃", "bonded_neighbours_Å": {"H1": "N2 1.01"}, "bader_charges_e": {"H1": 0.35, "N2": -1.05}}, {"state": "HF", "formula": "HF", "bonded_neighbours_Å": {"H1": "F2 0.92"}, "bader_charges_e": {"H1": 0.72, "F2": -0.72}}, {"state": "the surface without its Al atom and 3 F", "formula": "Al₅₅O₇₀F₂₅", "other_starts_relaxed_by_dft_lie_higher_by_eV": [0.55, 0.56, 0.66, 0.76, 0.76, 0.93], "bonded_neighbours_Å": {"O125": "Al143 1.69, Al119 1.81, Al106 1.92", "O127": "Al144 1.74, Al113 1.78, Al106 1.87", "O121": "Al141 1.74, Al117 1.78, Al106 1.86", "Al141": "F147 1.64, F134 1.88, O133 1.74, O121 1.74", "Al143": "O125 1.69, O120 1.70, O129 1.71", "F148": "Al144 1.64", "Al119": "O133 1.77, O125 1.81, O88 1.90, O101 1.94, O98 2.00, F136 1.81", "F136": "Al119 1.81, Al110 1.83"}, "gap_eV": {"r²SCAN+rVV10": 5.66, "HSE06-D3(BJ)": 6.65}, "dipole_e_Å": 0.97, "positions_Å": "Al119 8.04 1.61 13.92; O121 10.47 3.60 14.77; O125 9.54 1.13 14.81; O127 12.18 1.55 14.78; F136 6.96 0.37 14.67; Al141 8.96 3.99 15.53; Al143 9.84 -0.53 15.00; F148 13.44 2.67 17.14"}, {"state": "Al(NH₂)₃", "formula": "AlN₃H₆", "bonded_neighbours_Å": {"Al1": "N8 1.77, N5 1.77, N2 1.77"}, "bader_charges_e": {"Al1": 2.5, "N2": -1.58, "N5": -1.58, "N8": -1.58}, "homo_lumo_gap_eV": {"r²SCAN+rVV10": 5.11, "HSE06-D3(BJ)": 5.6}, "positions_Å": "Al1 8.50 8.30 7.97; N2 6.98 7.40 7.87; H3 6.89 6.45 7.57; H4 6.08 7.77 8.12; N5 8.52 9.93 8.66; H6 9.32 10.55 8.69; H7 7.73 10.39 9.09; N8 10.00 7.58 7.38; H9 10.07 6.69 6.90; H10 10.92 7.98 7.46"}, {"state": "AlF₃", "formula": "AlF₃", "bonded_neighbours_Å": {"Al1": "F4 1.63, F3 1.63, F2 1.63"}, "bader_charges_e": {"Al1": 2.6, "F4": -0.87}}]}, "run_times": ["r²SCAN+rVV10 relaxation in our DFT code, with the learned potential PET-MAD choosing the steps, 38 runs (150 to 160 atoms): 42 to 509 s each on 16 vCPUs (AMD EPYC, AMD EPYC 9755, Intel Xeon, Intel Xeon 6975P-C).", "r²SCAN+rVV10 single point in our DFT code, with a search for lower electronic states, 37 runs (150 to 160 atoms): 54 to 229 s each on 16 vCPUs (AMD EPYC, AMD EPYC 9755, Intel Xeon, Intel Xeon 6975P-C).", "search for low forms with the learned potential PET-MAD and D3(BJ), 15 runs (150 to 160 atoms): 808 to 7,473 s each on 16 vCPUs (AMD EPYC, Intel Xeon).", "search for low forms with the learned potential PET-MAD and D3(BJ), 2 runs (154 atoms): 2,964 to 3,187 s each on 32 vCPUs (AMD EPYC, Intel Xeon).", "rev-vdW-DF2 single point in our DFT code, with a search for lower electronic states, 5 runs (150 to 160 atoms): 81 to 110 s each on 16 vCPUs (AMD EPYC 9755, Intel Xeon, Intel Xeon 6975P-C).", "RPBE single point in our DFT code, with a search for lower electronic states, 5 runs (150 to 160 atoms): 48 to 79 s each on 16 vCPUs (AMD EPYC 9755, Intel Xeon, Intel Xeon 6975P-C).", "HSE06-D3(BJ) single point in our DFT code, with a search for lower electronic states, 5 runs (150 to 160 atoms): 13 to 21 s each on one H100.", "ωB97M-V single point in our DFT code, with a search for lower electronic states, 5 runs (150 to 160 atoms): 31 to 38 s each on one H100.", "search for a molecule's low forms with the learned potential OrbMol-v2, 4 runs (2 to 10 atoms): 16 to 28 s each on 8 vCPUs (AMD EPYC, Intel Xeon).", "r²SCAN+rVV10 relaxation of a molecule in our DFT code, with the learned potential OrbMol-v2 choosing the steps, 4 runs (2 to 10 atoms): 12 to 25 s each on 16 vCPUs (AMD EPYC, Intel Xeon).", "r²SCAN+rVV10 single point of a molecule in our DFT code, with a search for lower electronic states, 4 runs (2 to 10 atoms): 29 to 81 s each on 8 vCPUs (AMD EPYC, Intel Xeon).", "rev-vdW-DF2 single point of a molecule in our DFT code, with a search for lower electronic states, 4 runs (2 to 10 atoms): 18 to 50 s each on 8 vCPUs (AMD EPYC, Intel Xeon).", "RPBE single point of a molecule in our DFT code, with a search for lower electronic states, 4 runs (2 to 10 atoms): 9 to 52 s each on 8 vCPUs (AMD EPYC, Intel Xeon).", "HSE06-D3(BJ) single point of a molecule in our DFT code, with a search for lower electronic states, 4 runs (2 to 10 atoms): 19 to 68 s each on 8 vCPUs (AMD EPYC, Intel Xeon).", "ωB97M-V single point of a molecule in our DFT code, with a search for lower electronic states, 3 runs (2 to 4 atoms): 63 to 191 s each on 8 vCPUs (AMD EPYC, Intel Xeon).", "a run of our DFT code that needed more memory (10 atoms): 251 s on 8 vCPUs (Intel Xeon).", "ωB97M-V single point of a molecule in our DFT code, with a search for lower electronic states (10 atoms): 166 s on 16 vCPUs (Intel Xeon)."]}